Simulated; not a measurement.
{"what": "The passage of one Bi atom through monolayer 1T-ZrS₂ with one S vacancy in the upper face.", "series": ["Metals through monolayer 1T-ZrS₂ with one S vacancy in the upper face (the metal changes)", "Bi through openings in monolayer 1T-ZrS₂ (the opening changes)", "Bi through sheets with one chalcogen vacancy in the upper face (the sheet changes)"], "method": "Plane-wave PAW DFT in our DFT code, with a smooth cutoff about 330 eV, Gaussian smearing of 0.01 eV, a dipole correction and a search for lower electronic states at each minimum and top. Structures, and every value that names no other method, are from r²SCAN+rVV10 on Γ alone, at its own lattice constant. The values of HSE06+rVV10, rev-vdW-DF2, RPBE are single points at those structures, and not their own minima or saddles. HSE06's rVV10 has our DFT code's own fitted damping. RPBE has no dispersion. Each value under energies includes the change that r²SCAN+rVV10 gave on a Γ-centred 3×3 k-mesh. The periodic cell is neutral, with one guest, and the sheet free-standing, with no substrate, metal film or field. Energies are static, with no zero-point or thermal terms, and with collinear spin and no spin–orbit coupling.", "search": "The learned potential PET-MAD-S 1.6 proposed the structures: it dropped the atom on up to ten spots of each face (or of one, where they're alike) and put it at 16 random places in the sheet, all within 2.7 Å of the defect's middle, and relaxed 8 ways through, of which 3 had their minima relaxed in DFT. The minima and tops given here were then relaxed in r²SCAN+rVV10, with every atom free and the cell fixed, the tops by a climbing elastic band. The atom was also dropped into the widest channel in r²SCAN+rVV10 itself. The path is the lowest over all those hops, which may be joined through copies by symmetry. Hops that looked far lower than the highest weren't climbed. No path was tried on which the atom stays behind in place of one of the sheet's, so a lower route may exist. Bands were split at their relaxed dips, which then count as stops. The landings and the path were chosen on the coarser k-mesh. In choosing the deepest minimum, one more within 0.15 eV of the lowest was also compared on the finer one.", "lab_check": "The barriers are unchecked, as we found no measured one for a metal's passage through a known opening. Against related measurements, mostly on supported sheets or bulk crystals, r²SCAN+rVV10 missed two of our marks. Taking a top under the free atom's energy plus 0.3 eV as passable, it gave 4 of 5 reported outcomes (3 of them inferred with DFT's help), but not the only one that was blocked, Au at bilayer silica. For K on graphene it gave a binding 46% (0.46 eV) stronger, and a height just over 7% lower, than those on graphite, against marks of 25% and 7%. It met our marks on 6 bond lengths in graphene's holes (1.2% off on average; 4 are EXAFS fits of N-doped carbon powders) and on adatoms' sites and magnetism (5 of 6 right, but not Co's site).", "known_errors": "The search can miss a lower path or minimum. A second one, with other random starts and twice the effort, moved 5 of 58 random cases' barriers by over 0.1 eV: one down by 0.4 eV (53%), and four up by 8 to 14%. Another learned potential led DFT to a barrier over 0.1 eV lower in 2 of 27 (by 4 to 5%), and to such a deeper minimum in 1 of 28 (by 7% of its binding). Cells about twice as large moved 10 barriers by 0.05 eV on average (1.5% of their mean, but 45% of the smallest), and their binding energies by up to 7%, though the cases that depend most on the k-mesh weren't among them. In 4 cases VASP, on the same structures, differed by up to 0.02 eV in the barrier (at most 8%) and up to 0.13 eV in the binding energy (29% of that one).", "definitions": "A minimum counts if the guest has pulled none of the sheet's atoms from its place and lies within 3.5 Å of the defect's axis, or else only where no other was found. A landing is the lowest such one that an atom dropped from that side relaxed into, which can lie within the sheet, or at which the proposed paths stopped at over 1.9 Å from the middle on that side, if the way from there has the same top. A barrier is the path's top over that landing, so it leaves out the energy to get away again afterwards. The binding energy is the free atom's and the empty sheet's, less that of the deepest minimum that counts, which needn't lie on the path. A height is over the sheet's middle plane, as that lies about the atom. The solid metal is rhombohedral Bi. A stop at which one of the sheet's atoms has crossed to the other face is no landing.", "doubts": ["Some of these results are doubtful; see the notes after them."], "empty_sheet": {"cell": "Zr16S31", "unstrained_lattice_constant_A": 3.678, "faces_are_alike": false, "widest_straight_channel_radius_to_the_nuclei_A": 2.06, "cell_moment_muB": {"r²SCAN+rVV10": 0.0, "HSE06+rVV10": 0.0, "rev-vdW-DF2": 0.0, "RPBE": 0.0}, "highest_filled_and_lowest_empty_level_from_the_upper_vacuum_eV": {"r²SCAN+rVV10": [-5.3, -5.15], "HSE06+rVV10": [-5.33, -5.0]}, "about": "This is the lowest form that was found from starts near the plain cut. One whose atoms have hopped to other sites could be lower.", "largest_move_as_the_opening_relaxed_A": 0.44}, "free_atom_moment_muB": {"r²SCAN+rVV10": 3.0, "HSE06+rVV10": 3.0, "rev-vdW-DF2": 3.0, "RPBE": 3.0}, "energies": {"barrier_from_above_eV": {"r²SCAN+rVV10": 3.93, "HSE06+rVV10": 3.77, "rev-vdW-DF2": 3.47, "RPBE": 3.37}, "barrier_from_below_eV": {"r²SCAN+rVV10": 1.95, "HSE06+rVV10": 1.6, "rev-vdW-DF2": 1.82, "RPBE": 2.02}, "binding_energy_eV": {"r²SCAN+rVV10": 2.6, "HSE06+rVV10": 2.96, "rev-vdW-DF2": 2.63, "RPBE": 1.68}, "top_over_the_free_atom_eV": {"r²SCAN+rVV10": 1.33, "HSE06+rVV10": 0.81, "rev-vdW-DF2": 0.84, "RPBE": 1.7}, "deepest_minimum_over_the_solid_metal_eV": {"r²SCAN+rVV10": -0.06}, "top_over_the_solid_metal_eV": {"r²SCAN+rVV10": 3.87}, "deepest_minimum_over_an_adatom_on_the_perfect_sheet_eV": {"r²SCAN+rVV10": -2.09, "HSE06+rVV10": -2.45, "rev-vdW-DF2": -1.87, "RPBE": -1.43}, "top_over_an_adatom_on_the_perfect_sheet_eV": {"r²SCAN+rVV10": 1.84, "HSE06+rVV10": 1.32, "rev-vdW-DF2": 1.6, "RPBE": 1.94}}, "agreement": {"barrier_from_above": "The 4 functionals span 0.56 eV (14% of r²SCAN+rVV10's value), and agree on the sign.", "binding_energy": "The 4 functionals span 1.28 eV (49% of r²SCAN+rVV10's value), and agree on the sign.", "top_over_the_free_atom": "The 4 functionals span 0.89 eV (67% of r²SCAN+rVV10's value), and agree on the sign."}, "rates": {"about": "log₁₀ of the passages a second of an atom at the upper landing, by Arrhenius's law with an assumed, and not calculated, attempt frequency of 10¹³ per second. It leaves out getting away on the far side, and the atom's leaving by easier ways.", "at_100_C": {"r²SCAN+rVV10": -40.1, "HSE06+rVV10": -37.9, "rev-vdW-DF2": -33.9, "RPBE": -32.5, "spread_in_decades": 7.6}, "at_400_C": {"r²SCAN+rVV10": -16.4, "HSE06+rVV10": -15.2, "rev-vdW-DF2": -13.0, "RPBE": -12.2, "spread_in_decades": 4.2}}, "landing_from_above": {"height_A": 2.16, "nearest_neighbours_A": {"Zr": [3.06, 3.07, 3.26]}, "guest_hirshfeld_moment_muB": 0.52, "guest_bader_charge_e": -0.4, "largest_move_of_a_sheet_atom_A": 0.32, "cell_moment_muB": {"r²SCAN+rVV10": 1.0, "HSE06+rVV10": 1.0, "rev-vdW-DF2": 1.0, "RPBE": 1.0}, "highest_filled_and_lowest_empty_level_from_the_upper_vacuum_eV": {"r²SCAN+rVV10": [-5.54, -5.2], "HSE06+rVV10": [-5.71, -5.06]}}, "landing_from_below": {"height_A": -3.32, "nearest_neighbours_A": {"S": [2.53], "Zr": [3.13]}, "guest_hirshfeld_moment_muB": 0.88, "guest_bader_charge_e": 0.39, "largest_move_of_a_sheet_atom_A": 0.31, "cell_moment_muB": {"r²SCAN+rVV10": 1.0, "HSE06+rVV10": 1.0, "rev-vdW-DF2": 1.0, "RPBE": 1.0}, "about_the_moments": "On the finer k-mesh r²SCAN+rVV10 gives the cell 1.22 μB, so these moments, and the splitting of any levels, come partly from the coarser one.", "highest_filled_and_lowest_empty_level_from_the_upper_vacuum_eV": {"r²SCAN+rVV10": [-5.28, -5.16], "HSE06+rVV10": [-5.31, -5.01]}}, "top_of_the_path": {"height_A": -1.48, "nearest_neighbours_A": {"S": [2.69, 2.69], "Zr": [3.0, 3.26, 3.26]}, "guest_hirshfeld_moment_muB": 0.02, "guest_bader_charge_e": -0.07, "sheet_bonds_opened": ["S–Zr from 2.54 to 4.39 Å", "S–Zr from 2.54 to 4.40 Å"], "largest_move_of_a_sheet_atom_A": 1.23, "cell_moment_muB": {"r²SCAN+rVV10": 1.0, "HSE06+rVV10": 1.0, "rev-vdW-DF2": 1.0, "RPBE": 1.0}, "highest_filled_and_lowest_empty_level_from_the_upper_vacuum_eV": {"r²SCAN+rVV10": [-5.41, -5.04], "HSE06+rVV10": [-5.58, -4.91]}, "energy_of_bending_the_sheet_alone_eV": 4.69}, "path": {"about": "From above to below, in r²SCAN+rVV10, without the finer mesh. Energies count from the landing from above, and the images' include the smearing's entropy.", "steps": [{"minimum_eV": 0.0, "height_A": 2.16, "nearest_neighbours_A": {"Zr": [3.06, 3.07, 3.26]}}, {"hop": "climbed", "top_eV": 2.58, "images_height_A": [2.16, 2.17, 2.02, 1.49, 1.22, 0.86, 0.53], "images_eV": [0.0, 0.08, 0.56, 1.47, 2.15, 2.58, 2.25], "images_cell_moment_muB": [1.0, 1.0, 1.0, 1.0, 1.0, 1.0, 1.0]}, {"minimum_eV": 2.25, "height_A": 0.53, "nearest_neighbours_A": {"S": [2.58, 2.58], "Zr": [3.07, 3.22, 3.22]}}, {"hop": "climbed", "top_eV": 3.36, "images_height_A": [0.54, -0.56, -1.48, -2.51, -3.0, -3.13], "images_eV": [2.25, 3.08, 3.36, 1.99, 1.8, 1.44], "images_cell_moment_muB": [1.0, 1.0, 1.0, 1.0, 1.0, 1.0]}, {"minimum_eV": 1.44, "height_A": -3.13, "nearest_neighbours_A": {"S": [2.58, 2.58], "Zr": [3.09]}}, {"hop": "climbed", "top_eV": 1.49, "images_height_A": [-3.13, -3.17, -3.23, -3.29, -3.32], "images_eV": [1.44, 1.49, 1.47, 1.44, 1.43], "images_cell_moment_muB": [1.0, 1.0, 1.0, 1.0, 1.0]}, {"minimum_eV": 1.43, "height_A": -3.32, "nearest_neighbours_A": {"S": [2.53], "Zr": [3.13]}}], "crosses_this_far_from_the_axis_A": 1.0, "higher_paths_tops_eV": [3.45, 3.62]}, "structures": {"about": "Cartesian positions in Å, from r²SCAN+rVV10, of the guest and of 24 of the sheet's atoms about its way.", "cell": [[14.714, 0.0, 0.0], [-7.357, 12.742, 0.0], [0.0, 0.0, 17.0]], "empty": ["Zr -2.12 1.22 -0.30", "S -1.79 -1.03 -1.42", "Zr -3.71 4.32 0.07", "S -1.84 3.08 1.37", "S -3.85 2.22 -1.59", "Zr 0.00 -2.44 -0.30", "S 1.75 -3.13 1.37", "S 0.00 -4.44 -1.59", "Zr 2.12 1.22 -0.30", "S 3.59 0.05 1.37", "S 1.79 -1.03 -1.42", "Zr 0.00 4.25 0.01", "S 1.84 3.08 1.37", "S 0.00 2.06 -1.42", "S -1.85 5.32 -1.41", "Zr 3.68 -2.12 0.01", "S 3.85 2.22 -1.59", "S 1.85 5.32 -1.41", "Zr -5.59 1.06 0.07", "S -3.59 0.05 1.37", "S -5.53 -1.05 -1.41", "Zr -3.68 -2.12 0.01", "S -1.75 -3.13 1.37", "S -3.68 -4.26 -1.41"], "landing_from_above": ["Bi -0.01 0.16 2.07", "Zr -1.87 1.07 -0.17", "S -1.84 -1.07 -1.51", "Zr -3.67 4.22 0.09", "S -1.79 3.15 1.43", "S -3.76 2.20 -1.42", "Zr 0.00 -2.21 -0.17", "S 1.80 -3.11 1.40", "S 0.00 -4.33 -1.43", "Zr 1.87 1.07 -0.18", "S 3.64 -0.03 1.39", "S 1.84 -1.07 -1.51", "Zr 0.00 4.28 -0.02", "S 1.79 3.15 1.43", "S 0.00 2.13 -1.51", "S -1.87 5.30 -1.43", "Zr 3.71 -2.12 -0.03", "S 3.76 2.20 -1.42", "S 1.87 5.30 -1.43", "Zr -5.51 1.06 0.07", "S -3.65 -0.03 1.39", "S -5.53 -1.04 -1.45", "Zr -3.71 -2.12 -0.02", "S -1.80 -3.10 1.40", "S -3.66 -4.28 -1.42"], "landing_from_below": ["Bi -1.15 1.46 -3.57", "Zr -2.11 1.23 -0.61", "S -1.78 -1.16 -1.52", "Zr -3.72 4.29 0.05", "S -1.83 2.99 1.21", "S -4.01 2.31 -1.66", "Zr -0.02 -2.46 -0.26", "S 1.75 -3.13 1.41", "S -0.01 -4.46 -1.53", "Zr 2.19 1.17 -0.19", "S 3.64 0.02 1.45", "S 1.77 -1.02 -1.38", "Zr -0.02 4.35 0.03", "S 1.76 3.07 1.37", "S 0.16 2.15 -1.52", "S -1.86 5.33 -1.44", "Zr 3.68 -2.14 0.03", "S 3.85 2.21 -1.53", "S 1.86 5.33 -1.39", "Zr -5.55 1.06 0.05", "S -3.51 0.10 1.23", "S -5.55 -1.06 -1.44", "Zr -3.67 -2.10 -0.02", "S -1.77 -3.12 1.41", "S -3.66 -4.29 -1.41"], "top_of_the_path": ["Bi -1.05 0.61 -1.59", "Zr -2.69 1.55 0.74", "S -2.08 -1.85 -1.97", "Zr -3.65 4.43 -0.06", "S -1.71 3.56 1.60", "S -3.88 2.24 -1.37", "Zr -0.04 -2.31 -0.55", "S 1.68 -3.03 1.27", "S -0.02 -4.53 -1.55", "Zr 1.98 1.19 -0.55", "S 3.47 0.06 1.27", "S 1.98 -1.15 -1.70", "Zr 0.09 4.29 -0.11", "S 1.79 2.95 1.30", "S 0.56 2.73 -1.98", "S -1.81 5.35 -1.49", "Zr 3.64 -2.10 -0.08", "S 3.91 2.28 -1.55", "S 2.05 5.40 -1.35", "Zr -5.66 0.95 -0.06", "S -3.94 -0.30 1.60", "S -5.54 -1.11 -1.49", "Zr -3.67 -2.23 -0.11", "S -1.66 -3.02 1.30", "S -3.65 -4.47 -1.35"]}, "notes_on_the_results": {"doubts": ["The finer k-mesh moved r²SCAN+rVV10's binding energy from 2.13 to 2.60 eV, so it probably depends on the cell's size too.", "The finer k-mesh moved r²SCAN+rVV10's barrier from 3.36 to 3.93 eV, so it probably depends on the cell's size too."]}, "run_times": ["relaxation with r²SCAN+rVV10 in our DFT code (3 atoms): 7 s on 8 vCPUs (AMD EPYC).", "starting structures, relaxed by the learned potential PET-MAD-S 1.6 (47 atoms): 32 s on 4 vCPUs (AMD EPYC).", "r²SCAN+rVV10 relaxations in our DFT code, with searches for lower electronic states, 30 runs (47 to 48 atoms): 45 to 843 s each on 16 vCPUs (AMD EPYC, Intel Xeon).", "a search for resting places and paths, by the learned potential PET-MAD-S 1.6 (48 atoms): 759 s on 8 vCPUs (AMD EPYC).", "r²SCAN+rVV10 climbing elastic band in our DFT code, with a search for lower electronic states at its top, 6 runs (48 atoms): 516 to 1,249 s each on 16 vCPUs (AMD EPYC, AMD EPYC 9755, Intel Xeon).", "single points in our DFT code, with searches for lower electronic states, by r²SCAN+rVV10, rev-vdW-DF2, RPBE, 6 runs (1 to 48 atoms): 45 to 588 s each on 16 vCPUs (AMD EPYC, AMD EPYC 9755, Intel Xeon).", "HSE06+rVV10 single point in our DFT code, started from r²SCAN+rVV10's, with searches for lower electronic states, 3 runs (48 atoms): 22 to 28 s each on one H100.", "single points in our DFT code, with searches for lower electronic states, by r²SCAN+rVV10 (47 atoms): 462 s on 16 vCPUs (Intel Xeon).", "HSE06+rVV10 single point in our DFT code, started from r²SCAN+rVV10's, with searches for lower electronic states, 2 runs (1 to 47 atoms): 12 to 36 s each on one H200.", "r²SCAN+rVV10 relaxation of the solid metal in our DFT code (2 atoms): 10 s on 8 vCPUs (AMD EPYC)."]}